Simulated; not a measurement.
{"formula": "V6AuGa", "space_group": "C2/m", "property": "magnetic ground state among collinear orders", "method": {"name": "r²SCAN", "program": "dft", "known_error": "On metals of V to Ni other than oxides and halides in our tests, it told rightly whether a magnet has a net moment or is an antiferromagnet in 82 of 96, made strong magnets' net moments 14% too large on average, and gave moments to 13 of 22 that have no magnetic order. Its competing phases and elements may have used any of our builds. Put on one zero, their energies agreed within 0.13 meV per atom in nine of ten, but about one magnetic run in fifty ended in another state."}, "notes": ["The moments are spins alone, and a site's is that within a sphere whose radius is about 0.4 of its atom's shortest bond.", "A label such as V1 counts that element's sites, in the structure's order.", "The values with spin–orbit coupling rest on a further run, with no atom moved and the spins started along c. All the others leave it out.", "The polarisation is averaged over about 0.1 eV.", "Moments that are too large can reverse the polarisation's sign, as they do in iron.", "In our tests r²SCAN made most magnetic metals' net moments too large, a few by over half. A weak moment can be several times too large, and even a large one may not be real."], "caution": "Some of these results are doubtful; see the notes after them.", "values": {"magnetic_order": "ferrimagnetic", "kind_of_order_is_decided_in_this_method": false, "net_moment_μB_per_formula_unit": 0.57, "magnetisation_T": 0.06, "site_moments_μB": {"V1": 1.0, "V2": -0.61, "V3": [0.89, -0.85], "Au": 0.04}, "spin_polarisation_at_fermi_level_percent": 19, "with_spin_orbit": {"sizes_of_spin_moments_μB": {"V": {"from": 0.61, "to": 0.98}}, "net_spin_moment_μB_per_formula_unit": 0.52}, "without_it_on_the_same_k_points": {"sizes_of_spin_moments_μB": {"V": {"from": 0.62, "to": 1.0}}, "net_spin_moment_μB_per_formula_unit": 0.53}, "list_of_orders": [{"order": "the ground state's order (spins opposed in all of the V3–V3 pairs at 2.45 Å, all of the V1–V2 pairs at 2.53 Å, all of the V3–V3 pairs at 2.60 Å, half of the V2–V3 pairs at 2.64 Å and all of the V3–V3 pairs at 2.65 Å)", "energy_meV_per_magnetic_atom": -3.5}, {"order": "spins opposed in all of the V3–V3 pairs at 2.45 Å, all of the V1–V2 pairs at 2.53 Å, all of the V3–V3 pairs at 2.60 Å, all of the V2–V3 pairs at 2.64 Å and all of the V3–V3 pairs at 2.65 Å", "energy_meV_per_magnetic_atom": -2.6}, {"order": "spins opposed in all of the V3–V3 pairs at 2.45 Å, all of the V1–V2 pairs at 2.53 Å, all of the V3–V3 pairs at 2.60 Å, half of the V2–V3 pairs at 2.64 Å and none of the V3–V3 pairs at 2.65 Å (0.4 to 0.9 μB on V)", "energy_meV_per_magnetic_atom": -1.1}, {"order": "spins opposed in all of the V1–V2 pairs at 2.53 Å (0.6 to 1.0 μB on only 1/3 of the V)", "energy_meV_per_magnetic_atom": 0}]}, "structure": {"cell": {"a": 5.307, "b": 8.751, "c": 5.078, "beta": 107.97}, "sites": [["V", "2a", 0, 0, 0], ["V", "2c", 0, 0, 0.5], ["V", "8j", 0.2484, 0.2506, 0.7428], ["Au", "2b", 0, 0.5, 0], ["Ga", "2d", 0, 0.5, 0.5]], "relaxed_in": "r²SCAN", "starting_structure": "a calculated one from the Alexandria database"}, "ground_state": {"method": "r²SCAN", "program": "dft", "energy_above_hull_meV_per_atom": 102}, "notes_on_the_results": {"notes": ["By their coarse meshes of k-points, the list's energies can be several meV off.", "Another structure of this formula, one from OQMD in space group Pm-3, lies 86 meV per atom below the crystal.", "The magnetic order is undecided, since the lowest states are too close to rank with confidence. One of them has opposed spins and no net moment, and the values are for another. Spins are opposed in all of the V3–V3 pairs at 2.47 Å and in all of the V1–V2 pairs at 2.54 Å.", "This is the lowest state found from 21 collinear starts. The list's distances and energies, per V, are from rougher runs with fewer k-points, on the structure relaxed from parallel spins. With the two compared states relaxed and with the full k-points, this state lies 5.4 meV per V below the state that parallel spins led to. Some spins of a parallel start turned over by themselves, so there is no relaxed parallel state to compare with. The list leaves out further states, from +3.7 up.", "In its magnetic order, a distortion shifts atoms by up to 0.02 Å, which is averaged out in the structure that is given."]}}